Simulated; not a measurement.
{"formula": "Pb(OH)Cl", "space_group": "Pnma", "property": "lattice thermal conductivity", "of": {"temperature_K": 600}, "method": {"name": "the phonons' Boltzmann equation with three-phonon, four-phonon and isotope scattering, and wave-like tunnelling between branches, on forces from r²SCAN", "program": "The DFT code, phono3py 4.13 and FourPhonon 1.3, with our own scripts for the force constants", "known_error": "In our tests near 300 K, some in PBEsol, crystals that were too anharmonic for this method or had imaginary modes came out at 0.3 to 4 times the measured value."}, "notes": ["Wavevectors q are in the reciprocal axes of the conventional cell.", "The vibrations are calculated without spin–orbit coupling, which can shift them with such heavy atoms.", "The remaining notes are on the crystal's structure and ground state.", "The gap in r²SCAN is typically 20 to 30% too narrow, by our tests.", "With spin–orbit coupling a gap in r²SCAN is usually too narrow, so it needn't be nearer the real one than the gap without."], "caution": "Some of these results are doubtful; see the notes after them.", "structure": {"cell": {"a": 7.146, "b": 4.05, "c": 9.735}, "sites": [["Pb", "4c", 0.2056, 0.25, 0.0846], ["O", "4c", 0.3746, 0.25, 0.4594], ["H", "4c", 0.291, 0.25, 0.3814], ["Cl", "4c", 0.4371, 0.25, 0.8219]], "relaxed_in": "r²SCAN", "starting_structure": "a measured one from the Crystallography Open Database"}, "values": {"conductivity_W_per_m_K": null}, "ground_state": {"method": "r²SCAN", "program": "dft", "energy_above_hull_meV_per_atom": 0, "magnetic_order": "none"}, "notes_on_the_results": {"notes": ["The conductivity isn't settled, since in displacements as large as thermal motion's at 600 K the cubic forces are 30.1% of the harmonic ones, and we trust force constants of the lattice at rest only up to 30%. The fitted force constants give no imaginary phonon.", "Its phonons' widths are on average 64.5% of their frequencies, counting none as over 100%, where we trust this perturbation theory only up to 8%. Without four-phonon scattering, whose calculated rates are unsure once they are so high, the mean width would be 17.0%. The solution itself came to 0.64 W/(m K), as a mean over directions. That and the figures below may be far off, and count as no values. In our tests, crystals that were too anharmonic mostly came out at 0.4 to 0.9 times their measured conductivities, but CuI at 4 times. The force constants were fitted to the forces in 86 randomly displaced supercells, with Born charges found by perturbation theory with r²SCAN.", "By direction, the solution came to 0.66 W/(m K) along a, 0.43 along b and 0.84 along c.", "The heat capacity is 2.06 MJ/(m³ K). In displacements as large as classical thermal motion's, the cubic forces are 30% of the harmonic ones. The strongest bonds set that figure, which says little of a loosely held atom. Over all the modes, most of which carry little heat, the phonons' widths are on average 64.5% of their frequencies, and would be 17.0% without four-phonon scattering. Four-phonon collisions make 61% of the scattering of those that carry the heat.", "Half of the heat is carried by phonons below 74 cm⁻¹, and nine tenths below 276, in a spectrum that reaches 3750 and whose widest gap runs from 688 to 3745. Half is carried by free paths of over 0.19 nm, in modes that hold 5.2% of the heat capacity. Half is carried by phonons that are faster than 1.4 km/s, and half by those that live longer than 0.13 ps. These medians follow whichever modes still carry the heat, so more scattering can raise them.", "By frequency, in steps of 50 cm⁻¹ from zero, the shares of the heat are 36, 20, 11, 6, 5 and 20%, with 2% above 300. By branch, counted from the lowest at each wavevector, the first 6 carry 3, 10, 2, 13, 6 and 5%, and the other 42 together 62%.", "These are the 8 modes with the largest shares of the heat on this mesh of 455 wavevectors, each with its number of equivalent wavevectors, its frequency, speed and lifetime, and their joint share: branch 4 at q = (0, 0, 1/5), ×2, 19 cm⁻¹, 2.7 km/s, 4.4 ps, 8.4%; branch 2 at q = (1/7, 0, 0), ×2, 9 cm⁻¹, 1.3 km/s, 4.9 ps, 2.2%; branch 2 at q = (1/7, 1/13, 1/5), ×8, 17 cm⁻¹, 1.5 km/s, 0.92 ps, 1.5%; branch 2 at q = (0, 0, 1/5), ×2, 9 cm⁻¹, 1.3 km/s, 3.3 ps, 1.4%; branch 2 at q = (1/7, 0, 1/5), ×4, 14 cm⁻¹, 1.4 km/s, 1.6 ps, 1.4%; branch 4 at q = (1/7, 0, 1/5), ×4, 26 cm⁻¹, 2.3 km/s, 0.55 ps, 1.3%; branch 4 at q = (1/7, 0, 0), ×2, 19 cm⁻¹, 2.7 km/s, 0.66 ps, 1.2%; branch 4 at q = (0, 1/13, 1/5), ×4, 23 cm⁻¹, 2.1 km/s, 0.36 ps, 0.7%. The modes nearest Γ also stand for the longer waves that the mesh misses, so their shares, and those of the lowest frequencies, depend on the mesh. The four-phonon rates are sampled at random, so the lifetime and share of a mode that is scattered mostly that way can be far off.", "It would be 37% higher without four-phonon scattering, the same with one isotope of each element, and the same by relaxation times. Tunnelling between modes gives 93% of it, or 0.59 W/(m K), which is left out of the shares of the heat above. In grains of 100 nm, whose walls scatter every phonon, it is 0.64 W/(m K), or 100% as much. That includes 0.59 W/(m K) of tunnelling, which was calculated again with the walls' scattering added to the modes' widths. Of the heat in those grains, tunnelling aside, half is carried below 79 cm⁻¹ and nine tenths below 276, and the lowest three branches carry 14%. With tunnelling, the conductivity within such a grain is 0.66 W/(m K) along a, 0.43 along b and 0.84 along c. Tunnelling isn't calculated again for the mean values without four-phonon scattering and with one isotope of each element, but is held at 0.59 W/(m K).", "By the fitted force constants, the lowest optical mode at Γ is 14 cm⁻¹, moving the atoms mostly along b, with 95% of its kinetic energy on Pb; and the lowest mode of the waves that double the cell, at q = (0, 0, 1/2), is 13 cm⁻¹, moving the atoms mostly along b, with 90% of its kinetic energy on Pb. Under 40 cm⁻¹ the fit can be off by tens of cm⁻¹, and can hide a weak instability. A mode can be low because its atoms are heavy, so these shares needn't show which atom is held most loosely.", "At 600 K its phonons are strongly damped. Heat then also shifts their frequencies, which is left out, and can change the value by a third or more. The widths and the four-phonon share may be too high, and the conductivity too low, since the crystal has stiff bonds, with phonons up to 3750 cm⁻¹, and where such bonds swing, as in a molecular ion, this method can overstate four-phonon scattering. Hydrogen's zero-point motion is large, and its effect on the force constants is left out. In our test, r²SCAN gave LiH 1.5 times its measured conductivity, and NaH 3 times a pressed pellet's.", "A separate calculation of its harmonic spectrum, by frozen waves, found no imaginary mode at its own wavevectors."]}, "run_times": {"this_property": ["Drawing of randomly displaced supercells: 1 s on 4 vCPUs (AMD EPYC).", "r²SCAN single point, 62 runs: from 5 s (48 atoms, 2×2×2 k-mesh) to 18 s (80 atoms, 4 k-points) on 16 vCPUs (AMD EPYC), summing to 10 min.", "r²SCAN single point, 28 runs: from 10 s (48 atoms, 3 k-points) to 30 s (80 atoms, 2 k-points) on 4 vCPUs (AMD EPYC), summing to 8.2 min.", "r²SCAN DFPT permittivity and Born charges with their ground state (16 atoms, 36 k-points, further k-points of its own for the field's response): 11 s on 16 vCPUs (AMD EPYC).", "phono3py and FourPhonon, phonon Boltzmann transport with three-phonon scattering and randomly sampled four-phonon processes, after a fit of force constants to given forces (16 atoms, 455 three-phonon q-points): 3.5 min on 16 vCPUs (AMD EPYC).", "Together these used 4.3 vCPU-hours."]}}